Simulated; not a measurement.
{"material": "amorphous Ti₃₈Ba₃₁Nb₃₁ oxide", "family": "optical oxide films and glasses", "design": {"base": "Nb", "second": "Ti", "second_percent": 38, "third": "Ba", "third_percent": 31, "fourth": null, "fourth_percent": 0}, "nominal_atomic_percent": {"Ba": 10.9, "Nb": 10.9, "O": 64.85, "Ti": 13.36}, "method": "The learned potential PET-MAD-S 1.6 cooled 6 melts of about 100 atoms (starting temperature 3700 to 4400 K) at 81 to 96 K/ps, with its pressure corrected to DFT's, to 45% of their starting temperature, and then to 300 K in a few ps. r²SCAN+rVV10 then relaxed each glass's atoms and volume at 0 K. Springs kept the hot anions from pairing. So fast a quench leaves more disorder than a real glass has, and the composition may really crystallise or unmix. VASP then calculated the cells in r²SCAN+rVV10 at one k-point, without spin. A cell counts as relaxed if no force is over 0.15 eV/Å. A learned potential proposes how the ions follow a strain or a field, and directions in which it slides are pinned. That can leave one cell's modulus a fifth too high. The moduli are Voigt's averages, an upper bound. Neighbours are counted within 1.32 times the cation's usual distance to its three nearest anions, and their means are over the cations. The mean bond length averages each kind of bond's median. The formation energy is from the elements' crystals and molecules, whose runs had their own cutoff and k-meshes, with no correction. The electrons' responses are plain r²SCAN's. The spectrum is of independent electrons on a finer mesh, with the empty bands raised by HSE06's shift. Tauc's line is fitted where α is 30,000 to 200,000 per cm, and no gap is given where it ends well below the cells' lowest transitions. The index is at 633 nm, from ε∞ in a finite field, with that spectrum's dispersion.", "check_against_measurements": {"summary": "Against measurements on dense films and bulk glasses of oxides and oxynitrides, this method's mean error, and its root-mean-square error in a change, were: density 1% low and 5% (45 cases); Young's modulus 18% low and 21% (29 cases); index 1% high and 3% (34 cases); dielectric constant κ 3% low and 37% (76 cases); Tauc gap 13% low and 23% (31 cases, and 1 with no value). Over amorphous materials of all sorts, they were 1% high and 2% for 50 bond lengths, and 1% high and 13% for 53 coordination numbers. No formation energy or thermal conductivity was compared.", "properties": {"density": {"bar": "met", "least_change_taken_as_resolved": "12%"}, "Young's modulus": {"bar": "missed, with an error in a change of 21% (23% among films), against a bar of 11% and 64% for predicting no change", "least_change_taken_as_resolved": "26%"}, "refractive index": {"bar": "missed, with an error in a change of 4.1% among films, against a bar of 3.5% and 19% for predicting no change", "least_change_taken_as_resolved": "7%"}, "dielectric constant κ": {"bar": "missed, with an error in a change of 37% (45% among films), against a bar of 15% and 90% for predicting no change", "least_change_taken_as_resolved": "57%"}, "Tauc gap": {"bar": "missed, with an error in a change of 23%, against a bar of 9% and 39% for predicting no change", "least_change_taken_as_resolved": "26%"}, "mean bond length": {"bar": "missed, with an error in a change of 2.7% among films, against a bar of 2% and 22% for predicting no change", "least_change_taken_as_resolved": "4%"}, "mean coordination number": {"bar": "missed, with an error in a change of 13% (15% among films), against a bar of 10% and 69% for predicting no change", "least_change_taken_as_resolved": "17%"}}}, "density_g_per_cm3": {"mean": 4.586, "standard_error": 0.061, "cells": 6}, "youngs_modulus_gpa": {"mean": 61.148, "standard_error": 2.68, "cells": 6}, "refractive_index": {"mean": 2.04, "standard_error": 0.027, "cells": 4}, "static_dielectric_constant": {"mean": 17.896, "standard_error": 1.058, "cells": 4}, "tauc_gap_ev": {"mean": 4.475, "standard_error": 0.037, "cells": 4}, "mean_coordination": {"mean": 6.236, "standard_error": 0.062, "cells": 6}, "mean_bond_length_angstrom": {"mean": 2.289, "standard_error": 0.005, "cells": 6}, "formation_energy_ev_per_atom": {"mean": -3.217, "standard_error": 0.011, "cells": 6}, "reuss_lower_bound_on_youngs_modulus_gpa": 53.479, "neighbours": {"Ba": {"O": {"number": 8.167, "median_distance_angstrom": 2.789}}, "Nb": {"O": {"number": 5.545, "median_distance_angstrom": 1.98}}, "O": {"Ba": {"number": 1.379, "median_distance_angstrom": 2.789}, "Nb": {"number": 0.936, "median_distance_angstrom": 1.98}, "Ti": {"number": 1.066, "median_distance_angstrom": 1.914}}, "Ti": {"O": {"number": 5.212, "median_distance_angstrom": 1.914}}}, "spectrum": {"note": "Near and below the gap it includes the defect states that so fast a quench leaves.", "photon_energy_ev": [3.5, 4.0, 4.5, 5.0, 5.5, 6.0, 6.5, 7.0, 7.5], "epsilon_2": [0.0, 0.0, 0.043, 0.753, 2.569, 3.828, 4.504, 4.713, 4.482]}, "notes_on_the_results": {"remarks": ["HSE06's highest filled and lowest empty levels at Γ, which may be a defect's, lie 4.58, 4.41, 4.37, 4.47 eV apart in the cells. It puts the six levels on each side of the gap 1.17 eV further apart, on average, than r²SCAN does.", "Tauc's line is fitted to the cells' mean r²SCAN spectrum of independent electrons, raised by that much, where α is 30,000 to 200,000 cm⁻¹. α first reaches 10,000 cm⁻¹ at 4.65 eV and 100,000 cm⁻¹ at 5.10 eV.", "The cells' own indices are 2.034, 2.060, 2.095, 1.968, and those cells' mean density is 4.596 g/cm³."]}, "run_times": ["melt and quench on the learned potential PET-MAD-S 1.6 (with VASP's single points, to correct its pressure), 6 runs (96 to 103 atoms): 4,205 to 12,384 s each on 4 vCPUs (AMD EPYC, Intel Xeon).", "r²SCAN+rVV10 relaxation in VASP, 6 runs (96 to 103 atoms): 880 to 5,901 s each on 16 vCPUs (AMD EPYC, Intel Xeon).", "r²SCAN response to a field in VASP, 4 runs (96 to 103 atoms): 2,059 to 3,053 s each on 16 vCPUs (AMD EPYC, Intel Xeon).", "r²SCAN+rVV10 force constants in VASP, 4 runs (96 to 103 atoms): 1,204 to 1,757 s each on 16 vCPUs (AMD EPYC).", "r²SCAN+rVV10 elastic constants in VASP, 6 runs (96 to 103 atoms): 916 to 2,498 s each on 16 vCPUs (AMD EPYC, Intel Xeon).", "HSE06 levels in VASP, 4 runs (96 to 103 atoms): 322 to 559 s each on 16 vCPUs (AMD EPYC, Intel Xeon).", "r²SCAN optical spectrum in VASP, 4 runs (96 to 103 atoms): 813 to 975 s each on 16 vCPUs (AMD EPYC, Intel Xeon).", "r²SCAN response to a field in VASP (again, by damped steps, as the Born charges had missed their sum rule) (103 atoms): 2,723 s on 16 vCPUs (Intel Xeon)."]}